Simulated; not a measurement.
{"formula": "Ta2VC2", "space_group": "R-3m", "property": "orbital make-up of the electronic states", "method": {"name": "r²SCAN, with Löwdin's projections of the states", "program": "our DFT code", "known_error": "In our tests on 61 crystals, our DFT code and VASP agreed within 0.05 eV on a centre and 1 point on a share nine times in ten, but another choice of orbitals often changes a share by 10 to 60% of itself, and typically moves a centre by 0.1 eV, or by 0.3 for an early metal's d and 0.7 for a metal's p."}, "notes": ["Our DFT code projects the states on free atoms' orbitals, made orthogonal by Löwdin's method, and our own script averages over energy, so counts and shares are approximate.", "A shell's centre is the mean energy of the middle 80% of its filled states, over all its element's atoms, and its marks are the means around their 10% and 90% points. Its count includes its share of the bonds, so a formally empty shell has one too.", "Energies are from the Fermi level, and states are counted down to −17 eV. A shell may have gaps between its marks, so its centre is a mean and needn't be a level. Weight in a distant band can pull a mark far out, and the centre too.", "Densities of states are of both spins, and are converged to about 5%, except beside narrow peaks and in dips. Those at the Fermi level are averaged over about 0.1 eV, so beside a steep edge they take in its tail.", "The rest of the states lies in shells that aren't named, such as most elements' outer s, or in no orbital, as between the atoms. Most metals' empty p shells aren't projected on, so their neighbours' counts and shares take in part of that weight.", "These states are calculated without spin–orbit coupling, which would split Ta 5d."], "values": {"filled_shells": {"Ta 5d": {"electrons_per_atom": 3.8, "centre_eV": -3.56, "lower_mark_eV": null, "upper_mark_eV": -1.1}, "V 3d": {"electrons_per_atom": 3.8, "centre_eV": -3.6, "lower_mark_eV": -8.0, "upper_mark_eV": -0.8}, "C 2p": {"electrons_per_atom": 3.3, "centre_eV": -4.99, "lower_mark_eV": -6.9, "upper_mark_eV": -2.9}}, "states_at_the_fermi_level_per_eV_per_atom": 0.32, "mean_states_per_eV_per_atom_in_ranges_from_the_fermi_level": {"−1.5 to 0 eV": 0.34, "−0.3 to 0 eV": 0.27, "0 to 0.3 eV": 0.55, "0 to 1.5 eV": 0.75}, "shares_at_the_fermi_level_percent": {"Ta 5d": 45, "V 3d": 38, "C 2p": 14, "the rest": 3}, "states_at_the_fermi_level_per_eV_per_atom_of_its_element": {"Ta 5d": 0.36, "V 3d": 0.61, "C 2p": 0.11}}, "structure": {"cell": {"a": 3.084, "c": 21.634}, "sites": [["Ta", "6c", 0, 0, 0.2234], ["V", "3a", 0, 0, 0], ["C", "6c", 0, 0, 0.3885]], "relaxed_in": "r²SCAN", "starting_structure": "a calculated one from the Materials Project"}, "ground_state": {"method": "r²SCAN", "program": "our DFT code", "energy_above_hull_meV_per_atom": 66, "magnetic_order": "none"}, "notes_on_the_results": {"notes": ["Part of Ta 5d lies far down, among the s bands, which pull its lower mark down to −8.5 eV, so that isn't given as a value.", "Within 1.5 eV of the Fermi level the density of states, per eV and atom and averaged over about 0.1 eV, is highest (1.21) at +1.05 eV. It stays above half of that from +0.18 to +1.23 eV. Within 1.5 eV of the Fermi level it is lowest (0.15) at −0.75 eV."]}, "run_times": {"this_property": ["Our DFT code, r²SCAN single point with density of states (5 atoms, 13×13×13 k-mesh, 25×25×25 k-mesh for the density of states): 15 s on 16 vCPUs (AMD EPYC)."]}}